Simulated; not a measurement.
{"formula": "La2Pd4GaSn", "space_group": "P-3m1", "property": "Mössbauer parameters", "of": {"nucleus": "119Sn"}, "method": {"name": "r²SCAN", "program": "dft", "known_error": "In our tests its isomer shifts missed 27 measured ones by 0.12 mm/s on average, and its splittings were typically a quarter off, and too large for tin(II)."}, "notes": ["The parameters are for atoms at rest. Velocities are for the γ ray of 23.87 keV. The splitting has the sign of eQVzz, for the excited level's tabulated quadrupole moment Q of −132 mb (Stone, IAEA, INDC(NDS)-0833, 2021).", "The isomer shift is against CaSnO₃ or SnO₂, from the density at the nucleus by a straight line that is fitted to the measured shifts of 27 sites. How well it ranks similar crystals hasn't been tested.", "Spin–orbit coupling is left out, which can move the gradients at and beside Sn. In our tests it moved some heavy elements' by next to nothing, and Bi's in Bi₂Se₃ by over half."], "structure": {"cell": {"a": 4.553, "c": 9.538}, "sites": [["La", "2d", "1/3", "2/3", 0.2459], ["Pd", "2d", "1/3", "2/3", 0.5778], ["Pd", "2d", "1/3", "2/3", 0.9342], ["Ga", "1a", 0, 0, 0], ["Sn", "1b", 0, 0, 0.5]], "relaxed_in": "r²SCAN", "starting_structure": "a calculated one from the Open Quantum Materials Database"}, "values": {"sites": {"Sn": {"isomer_shift_mm_per_s": 1.64, "quadrupole_splitting_mm_per_s": -0.64, "Vzz_1e21_V_per_m2": 7.75, "asymmetry": 0, "Vzz_axis": "along c"}}}, "ground_state": {"method": "r²SCAN", "program": "dft", "energy_above_hull_meV_per_atom": 48, "magnetic_order": "none"}, "notes_on_the_results": {"notes": ["By Löwdin's projections, Sn's valence shell holds 1.35 s and 2.94 p electrons, of which the p orbital along the axis of Vzz holds 0.97 electrons, and the two across it 0.99 each on average. These counts move charge from anions to cations, so they compare only between sites with like neighbours, and to about 0.03 electron. In our tests an imbalance of under 0.2 electron followed the gradient poorly. In a few test crystals an s electron was worth about +3.6 mm/s of shift, and a p electron −0.4."]}, "run_times": {"this_property": ["r²SCAN single point with electric field gradients, 2 runs (8 atoms): 12 s (1,344 k-points) and 18 s (2,916 k-points) on 16 vCPUs (AMD EPYC).", "r²SCAN single point (8 atoms, 576 k-points): 30 s on 4 vCPUs (AMD EPYC).", "Together these used 10 vCPU-minutes."]}}